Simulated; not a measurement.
{"formula": "PbSnTe2", "space_group": "P4/mmm", "property": "Seebeck coefficient against doping and temperature", "of": {"carriers": "electrons"}, "method": {"name": "Boltzmann equation at a constant relaxation time, on HSE06's bands with spin–orbit coupling, as our own script fitted them to its levels and r²SCAN's", "program": "The DFT code and BoltzTraP2 26.3.1", "known_error": "In our tests on five undoped semimetals at 300 K, it had the wrong sign in two, and missed the measured coefficients by 8 to 79 μV/K, while it gave another, Fe₂VAl, a false gap of about 1 eV. In later tests with the DFT code on ScAs and WSi₂, whose bands overlap by over 1 eV, it had the right signs, and missed their small coefficients by up to 7 μV/K. In our tests on 16 doped crystals with gaps under 1 eV in r²SCAN, it missed 66 measured coefficients by 20 μV/K in the median, and nine in ten by under 70."}, "notes": ["BoltzTraP2 interpolated the bands from 353 k-points that symmetry leaves distinct, and misses further points near the edges by about 3 meV.", "Each mass is that of one parabolic band with as many electrons and the same conductivity or Seebeck coefficient. Those are of the electrons alone, and count the undoped crystal's own among them.", "The values without an axis are for grains of all orientations side by side.", "While one sign of carrier conducts, the coefficient depends on how the relaxation time changes with energy, and not on its length. The second set of values has scattering in proportion to the density of states, which in doped crystals missed measurements by more, nearly always falling short, and sometimes had the wrong sign.", "Doping only moves the Fermi level in the static crystal's bands, which is crude at 10²¹ per cm³. Phonon drag and polarons are left out, and whether the crystal can be so doped or so heated isn't calculated.", "The remaining notes are on the crystal's structure and ground state.", "Without spin–orbit coupling, the gap in r²SCAN+rVV10 of a compound of Pb, Bi or Po can be far wider than the real one, as it is in PbTe and Bi₂Te₃.", "With spin–orbit coupling a gap in r²SCAN+rVV10 is usually too narrow, so it needn't be nearer the real one than the gap without."], "caution": "Some of these results are doubtful; see the notes after them.", "values": {"net_doping_per_cm3": [1e+18, 1e+19, 1e+20, 1e+21], "seebeck_coefficient_microvolt_per_K": {"300 K": [-49, -127, -32, null], "600 K": [-3, -63, -73, null], "900 K": [19, -13, -108, null]}, "seebeck_coefficient_with_scattering_by_density_of_states_microvolt_per_K": {"300 K": [-29, -84, 0, null], "600 K": [-5, -38, -15, null], "900 K": [-9, -19, -27, null]}, "seebeck_coefficient_by_axis_microvolt_per_K": {"a": {"300 K": [-42, -127, -33, null], "600 K": [-4, -65, -75, null], "900 K": [17, -16, -110, null]}, "c": {"300 K": [-64, -126, -30, null], "600 K": [-1, -61, -70, null], "900 K": [24, -8, -106, null]}}, "conductivity_over_relaxation_time_1e18_per_ohm_m_s": {"300 K": [1.5, 3.8, 16, null], "600 K": [4.5, 5.0, 16, null], "900 K": [7.9, 8.0, 15, null]}, "conductivity_over_relaxation_time_by_axis_1e18_per_ohm_m_s": {"a": {"300 K": [1.6, 3.8, 16, null], "600 K": [4.5, 5.0, 16, null], "900 K": [7.9, 8.0, 16, null]}, "c": {"300 K": [1.5, 3.9, 15, null], "600 K": [4.5, 5.0, 15, null], "900 K": [7.8, 7.8, 15, null]}}, "undoped_seebeck_coefficient_microvolt_per_K": {"300 K": 4, "600 K": 5, "900 K": 23}, "undoped_seebeck_coefficient_with_scattering_by_density_of_states_microvolt_per_K": {"300 K": 4, "600 K": 0, "900 K": -8}, "undoped_seebeck_coefficient_by_axis_microvolt_per_K": {"a": {"300 K": 11, "600 K": 4, "900 K": 21}, "c": {"300 K": -11, "600 K": 7, "900 K": 28}}, "undoped_conductivity_over_relaxation_time_1e18_per_ohm_m_s": {"300 K": 1.5, "600 K": 4.5, "900 K": 7.9}, "undoped_conductivity_over_relaxation_time_by_axis_1e18_per_ohm_m_s": {"a": {"300 K": 1.5, "600 K": 4.5, "900 K": 7.9}, "c": {"300 K": 1.4, "600 K": 4.5, "900 K": 7.8}}, "undoped_carriers_of_each_sign_per_cm3": {"300 K": 1.7e+18, "600 K": 8.3e+18, "900 K": 2e+19}, "fermi_level_above_the_conduction_band_bottom_eV": {"300 K": [-0.01, 0.04, 0.22, null], "600 K": [-0.01, 0.02, 0.2, null], "900 K": [-0.01, 0.01, 0.17, null]}, "conductivity_mass_in_electron_masses": {"300 K": [0.068, 0.077, 0.18, null], "600 K": [0.1, 0.11, 0.18, null], "900 K": [0.14, 0.15, 0.19, null]}, "seebeck_mass_in_electron_masses": {"300 K": [0.28, 0.26, 0.23, null], "600 K": [0.25, 0.25, 0.28, null], "900 K": [0.28, 0.28, 0.35, null]}, "highest_power_factor_over_relaxation_time_1e10_W_per_m_K2_s": {"300 K": 6.5, "600 K": 29, "900 K": 68}, "doping_at_that_power_factor_per_cm3": {"300 K": 5e+20, "600 K": 6e+20, "900 K": 7e+20}, "seebeck_coefficient_at_that_power_factor_microvolt_per_K": {"300 K": -34, "600 K": -69, "900 K": -101}, "with_a_coefficient_of_at_least_100_microvolt_per_K": {"highest_power_factor_over_relaxation_time_1e10_W_per_m_K2_s": {"300 K": 6.2}, "doping_at_that_power_factor_per_cm3": {"300 K": 1e+19}, "seebeck_coefficient_at_that_power_factor_microvolt_per_K": {"300 K": -127}}, "gap_of_these_bands_eV": 0.04}, "structure": {"cell": {"a": 4.537, "c": 6.414}, "sites": [["Pb", "1a", 0, 0, 0], ["Sn", "1d", 0.5, 0.5, 0.5], ["Te", "1b", 0, 0, 0.5], ["Te", "1c", 0.5, 0.5, 0]], "relaxed_in": "r²SCAN+rVV10", "starting_structure": "an ordered model of a disordered alloy, made by putting other elements into a structure from the Materials Project or the Crystallography Open Database and relaxing it with the learned potential PET-OMat"}, "ground_state": {"method": "r²SCAN+rVV10", "program": "dft", "energy_above_hull_meV_per_atom": 8, "magnetic_order": "none"}, "notes_on_the_results": {"notes": ["The bands are r²SCAN's, corrected by a fit to HSE06's own levels at 43 k-points. Near the edges the fit misses a point that is left out of it by about 5 meV, on average.", "The bands have a gap of 0.04 eV, against a gap of 0.06 eV in r²SCAN with spin–orbit coupling. A narrow gap or an overlap can change much with the method, and these results with it.", "Within 0.3 eV of their bottom, the conduction bands have minima at a point near k = (0.45, 0, 0.45) (8 valleys) and at a point near k = (0.5, 0.04, 0.5) (4 valleys, 0.03 eV higher). Here k is in the reciprocal axes of the conventional cell. Valleys with a barrier of under 15 meV between them count as one.", "The undoped crystal's own electrons and holes change the coefficient by 10 μV/K or more up to 10¹⁹ per cm³ at 300 K, up to 10¹⁹ at 600 K and up to 10²⁰ at 900 K, and the second set's often at heavier doping and lower temperature too. Those values, of which some even have their sign reversed, hang on the gap, and on giving electrons and holes the same relaxation time.", "The undoped values hang on the gap, and the coefficient above all on the assumption that electrons and holes have the same relaxation time. At 900 K the two sets disagree even in its sign, so the bands alone don't settle it.", "A null Seebeck coefficient at one doping is where the Fermi level would lie over 0.5 eV beyond the gap, which wasn't calculated.", "The highest power factor is sought among the dopings of 10¹⁷ to 10²¹ per cm³ that give the coefficient the carriers' own sign, and leave the Fermi level within 0.5 eV of the gap. At 300, 600 and 900 K it is still rising at one of those limits. At 300 and 600 K its coefficient is under 100 μV/K in size, so the carriers' own conduction of heat would leave a poor thermoelectric."]}, "run_times": {"this_property": ["r²SCAN single point, 2 runs (4 atoms): 3 s (256 k-points) and 4 s (64 k-points) on 4 vCPUs.", "r²SCAN single point with band energies, 3 runs (4 atoms, 245 k-points): from 4 s (bands at 4 k-points) to 7 s (bands at 100 k-points) on 4 vCPUs, summing to 16 s.", "r²SCAN+SOC single point with band energies, 3 runs (4 atoms, 150 k-points): from 9 s (bands at 2 k-points) to 17 s (bands at 39 k-points) on 4 vCPUs (AMD EPYC), summing to 38 s.", "r²SCAN+SOC single point with band energies, 3 runs (4 atoms, 150 k-points): from 10 s (bands at 100 k-points) to 15 s (bands at 160 k-points) on 16 vCPUs (AMD EPYC), summing to 37 s.", "Gaussian-process model of a hybrid's correction to the bands, 3 runs: 1 to 2 s each on 4 vCPUs, summing to 5 s.", "HSE06+SOC single point with band energies, 2 runs (4 atoms, 75 k-points, light settings): 57 s (bands at 18 k-points) and 58 s (bands at 13 k-points) on 16 vCPUs (AMD EPYC).", "BoltzTraP2, band interpolation and Boltzmann transport (4 atoms, 6 bands, 353 irreducible k-points): 14 s on 4 vCPUs (AMD EPYC).", "BoltzTraP2, band interpolation and search for valleys (4 atoms, 6 bands, 353 irreducible k-points): 14 s on 4 vCPUs (AMD EPYC).", "Together these used 47 vCPU-minutes."]}}